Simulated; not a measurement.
{"formula": "MgFe4P12", "space_group": "Im-3", "property": "a calculation that gave no result", "of": {"calculation": "magnetocrystalline anisotropy", "settings": {"functional": "r2SCAN", "self-consistent": false}}, "method": {"name": "magnetocrystalline anisotropy, for the crystal as relaxed in r²SCAN", "program": "dft"}, "notes": ["The remaining notes are on the crystal's structure and ground state.", "r²SCAN puts the magnetic metals Cr, Fe and Co too low in energy beside many of their compounds, so one that has been made can seem unstable, most of all where that element is among its competing phases.", "r²SCAN can give a metal moments that are too large, or that the real one lacks, and can choose the wrong order."], "caution": "The crystal's structure or ground state is in some doubt; see the notes after the results.", "structure": {"cell": {"a": 7.758}, "sites": [["Mg", "2a", 0, 0, 0], ["Fe", "8c", 0.25, 0.25, 0.25], ["P", "24g", 0, 0.147, 0.3516]], "relaxed_in": "r²SCAN", "starting_structure": "a calculated one from the Alexandria database"}, "ground_state": {"method": "r²SCAN", "program": "dft", "energy_above_hull_meV_per_atom": 99, "magnetic_order": "ferromagnetic"}, "notes_on_the_results": {"notes": ["No orbital moments are given, since the spins' response to spin–orbit coupling comes out unstable. By its cubic symmetry the crystal has no anisotropy of second order. An unstable response may be the method's fault, or the calculated collinear order may be no minimum.", "The remaining notes are on the crystal's structure and ground state.", "In its magnetic order, a distortion shifts atoms by up to 0.01 Å, which is averaged out in the structure that is given."]}, "run_times": {"this_calculation": ["r²SCAN single point with force-theorem magnetic anisotropy, stopped by an error, 3 runs (17 atoms, 6×6×6 k-mesh, spin-polarised): 55 s to 2.9 min each on 16 vCPUs (Intel Xeon), summing to 5.7 min."]}}